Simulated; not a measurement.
{"what": "The least recoil energy that knocks Al off a surface, as in sputtering and in the ion step of plasma atomic layer etching", "surface": "bare Al(110), then modified (added O: 6 in the cell, or 6.7 per nm²)", "kick": "It's given to the Al atom, along the outward normal.", "series": "Other records change the material, its ending, the modifier, its coverage, the kicked atoms or the angle.", "method": "Born–Oppenheimer molecular dynamics in plane-wave PAW DFT, with r²SCAN in VASP, a cutoff of 400 eV and no dipole correction. It has a shifted 2×2 mesh, Gaussian smearing of 0.2 eV, whose free energy it follows, and the PAW files Al and O.", "search": "The kicked atoms are given one common velocity, and the rest start still, at 0 K. Velocity Verlet moves them on VASP's forces, with no thermostat and a time step that keeps each move under about 0.1 Å. As bonds stretch, the electrons are solved again from spin-polarised starts, and a lower state is taken. A trial near the threshold then goes back to about where that state became the lower. The energy that it still gains is added to the outward motion of the kicked atoms and their ligands. A trial ends once the leading atom has turned back, or has come clear, with whatever it carries, by 2.5 Å more than the covalent radii's sum and at least 4 Å, or by 0.8 Å less once it's over the whole slab and pulled by under 0.2 eV/Å. One that does neither in 1.6 ps or 700 steps, or that nears the slab's next image, counts as not leaving. One that is clear counts as leaving if it has energy to spare. That is its kinetic energy along the normal, less the binding that remains and the numerical drift of the total energy, of which a hot molecule, or one with atoms that weren't kicked, is charged only its rise's share. The binding comes from the slab and the fragment calculated apart, each neutral and as it stands. Kicks are tried until one that takes it off and one that doesn't lie within 6%. That assumes that a stronger kick never does less, which can fail where the atom runs into others or can take them with it. Where that seemed likely, a weaker kick was tried too.", "limits": "This is one site and one direction, and counts only the first flight. What leaves is taken to be neutral, and the electrons stay in their lowest state that was found. Their total spin is free to change, which a real flight may be too quick for, and would then cost more. There are no vibrations, which would spread the threshold, and no spin–orbit coupling, which would lower it for a heavy open-shell atom. It isn't the ion energy at which sputtering begins, since an ion passes on only part of its energy, and that has to be turned outwards.", "check_against_measurements": "Three thresholds in r²SCAN were checked against electron-beam damage. A threshold's largest part is the energy to free an atom, which was checked by 24 elements' cohesive energies, without zero-point or spin–orbit terms. In r²SCAN those are a mean of 0.36 eV (6%) off, and the differences between elements 0.51 eV (25%), of which 94% have the right sign. The three thresholds meet the marks that were set beforehand, but those differences miss theirs, of 20%, so a comparison between elemental solids is rough. Al's own cohesive energy is 3.61 eV, 6.5% over the measured one (Kittel, 2005). Its bonds to other elements weren't checked.", "slab": "Al₆₄O₆, over 90 Å². The slab was cut from the bulk crystal, with 8 atomic layers. The lowest 3 are held at the bulk's places. The modified layer is the lowest, in r²SCAN+rVV10 in our DFT code, of those that learned potentials proposed after 6,303 trial structures. A plasma leaves a layer that is less ordered, and often thicker. Its lattice is r²SCAN+rVV10's, from our DFT code. Its free atoms were relaxed in r²SCAN in VASP, to a largest force of 0.03 eV/Å.", "threshold_in_r²SCAN": {"eV": 8.45, "between_eV": [8.379, 8.683], "found": "where the spare energy vanishes, by interpolation", "the_Al_leaves_just_above_it_as": "Al", "ratio_to_the_frozen_removal_energy": 0.94}, "the_kicked_atoms": {"about": "In r²SCAN, before the kick. Bonds are judged by distance, up to 1.25 times the covalent radii's sum, but none is counted between a compound's cations, and only one for an H on a non-metal. Bader's charges scatter by about 0.1 e between like atoms.", "kicked_mass_Da": 27.0, "depth_of_the_Al_under_the_highest_atom_Å": 1.75, "bonds_to_the_rest_Å": {"Al–Al": [2.61, 2.78, 2.78, 2.98, 2.98, 2.99, 2.99], "Al–O": [1.91, 1.91, 1.92, 1.92]}, "Bader_charges_e": {"the_kicked_Al": 2.34, "mean_of_the_atoms_that_hold_it": {"Al": 0.98, "O": -1.7}}}, "frozen_removal_energy": {"about": "The energy to take the kicked atoms far away with every atom frozen, theirs and the slab's, as single points on the r²SCAN structure. The slab and the free atoms are each neutral, and each the lowest that a few starting spins led to. The other methods start from r²SCAN's electronic states, and only rVV10 has long-range dispersion. Nothing relaxes, so it's more than a desorption energy.", "eV": {"r²SCAN": 9.01, "r²SCAN+rVV10": 9.2, "PBEsol": 8.85, "RPBE": 7.62}, "the_methods": "agree that it costs energy", "spread_eV": 1.59, "spread_%_of_r²SCAN's": 17.6, "moments_in_r²SCAN_μB": {"free Al": 1, "the slab that is left": 0.0}}, "trials_in_r²SCAN": [{"kick_eV": 8.379, "outcome": "Al comes clear, but would fall back", "after_fs": 124, "steps_calculated": 58, "highest_rise_Å": 4.91, "kinetic_energy_along_the_normal_eV": 0.7, "binding_that_remains_eV": 0.83, "spare_eV": -0.14, "gained_by_changes_of_spin_state_eV": 0.07, "drift_of_the_total_energy_%_of_the_kick": 0.1}, {"kick_eV": 8.683, "outcome": "Al leaves", "after_fs": 108, "steps_calculated": 54, "highest_rise_Å": 4.74, "kinetic_energy_along_the_normal_eV": 0.98, "binding_that_remains_eV": 0.53, "spare_eV": 0.48, "gained_by_changes_of_spin_state_eV": 0.04, "drift_of_the_total_energy_%_of_the_kick": -0.4}, {"kick_eV": 8.885, "outcome": "Al leaves", "after_fs": 105, "steps_calculated": 54, "highest_rise_Å": 4.79, "kinetic_energy_along_the_normal_eV": 1.13, "binding_that_remains_eV": 0.55, "spare_eV": 0.64, "gained_by_changes_of_spin_state_eV": 0.04, "drift_of_the_total_energy_%_of_the_kick": -0.7}, {"kick_eV": 12.91, "outcome": "Al leaves", "after_fs": 65, "steps_calculated": 55, "highest_rise_Å": 4.75, "kinetic_energy_along_the_normal_eV": 5.06, "binding_that_remains_eV": 0.85, "spare_eV": 4.24, "gained_by_changes_of_spin_state_eV": 0.07, "drift_of_the_total_energy_%_of_the_kick": -0.2}], "the_slowest_flight_that_left": {"about": "In r²SCAN, after the kick of 8.683 eV. The rise, the kinetic energy and the pull are along the normal, for the centre of mass of the kicked atoms with any ligands that hung on them, less any that have broken away. Their moment is that within the PAW spheres, which hold only part of it.", "columns": ["fs", "rise_Å", "kinetic_energy_eV", "the_cell's_potential_energy_eV", "pull_back_eV_per_Å", "moment_μB"], "rows": [[6.97, 0.54, 7.7, 0.94, 2.65, 0.0], [14.47, 1.07, 6.63, 1.96, 2.65, 0.2], [21.32, 1.52, 5.08, 3.41, 3.41, 0.13], [30.89, 2.05, 3.75, 4.11, 2.01, 0.0], [41.97, 2.58, 2.8, 4.86, 1.53, 0.0], [52.51, 3.03, 2.19, 5.24, 1.29, 0.0], [67.09, 3.56, 1.55, 6.03, 1.03, 0.0], [84.18, 4.08, 1.18, 6.47, 0.45, 0.06], [99.18, 4.5, 1.03, 6.84, 0.27, 0.08]], "hardest_pull_eV_per_Å": 3.88, "at_a_rise_of_Å": 1.34, "as_Al_comes_clear": {"angle_from_the_normal_deg": 12, "kinetic_energy_of_its_sideways_motion_eV": 0.04, "kinetic_energy_of_the_slab_eV": 0.62, "largest_move_of_an_atom_of_the_slab_Å": 0.86}}, "least_energy_of_a_particle_that_could_give_the_kick": {"about": "By the kinematics of one elastic head-on collision, from the r²SCAN threshold. They hold only for one direct hit from behind the atom, as by an electron that has crossed a thin foil, and aren't thresholds for a plasma's ions.", "an_ion_eV": {"He": 18.8, "Ne": 8.63, "Ar": 8.78, "Kr": 11.5, "Xe": 14.9}, "an_electron_keV": 95.1}, "tests_of_the_method": {"The frozen removal energy in r²SCAN on a shifted 3×4 mesh": {"eV": 9.02, "difference_eV": 0.01, "difference_%": 0.2}}, "structure": {"about": "In Å, with atoms counted from 0.", "cell": [[11.281, 0.0, 0.0], [0.0, 7.977, 0.0], [0.0, 0.0, 26.5]], "symbols": ["Al", "Al", "Al", "Al", "Al", "Al", "Al", "Al", "Al", "Al", "Al", "Al", "Al", "Al", "Al", "Al", "Al", "Al", "Al", "Al", "Al", "Al", "Al", "Al", "Al", "Al", "Al", "Al", "Al", "Al", "Al", "Al", "Al", "Al", "Al", "Al", "Al", "Al", "Al", "Al", "Al", "Al", "Al", "Al", "Al", "Al", "Al", "Al", "Al", "Al", "Al", "Al", "Al", "Al", "Al", "Al", "Al", "Al", "Al", "Al", "Al", "Al", "Al", "Al", "O", "O", "O", "O", "O", "O"], "positions": [[1.41, 1.994, 2.0], [1.41, 5.983, 2.0], [4.23, 1.994, 2.0], [4.23, 5.983, 2.0], [7.051, 1.994, 2.0], [7.051, 5.983, 2.0], [9.871, 1.994, 2.0], [9.871, 5.983, 2.0], [2.82, 3.988, 3.41], [2.82, 0.0, 3.41], [5.64, 3.988, 3.41], [5.64, 0.0, 3.41], [8.461, 3.988, 3.41], [8.461, 0.0, 3.41], [0.0, 3.988, 3.41], [0.0, 0.0, 3.41], [4.23, 5.983, 4.82], [4.23, 1.994, 4.82], [7.051, 5.983, 4.82], [7.051, 1.994, 4.82], [9.871, 5.983, 4.82], [9.871, 1.994, 4.82], [1.41, 5.983, 4.82], [1.41, 1.994, 4.82], [5.637, 0.004, 6.259], [5.637, 3.984, 6.259], [8.482, -0.023, 6.274], [8.482, 4.012, 6.274], [0.004, -0.013, 6.246], [0.004, 4.001, 6.246], [2.802, -0.004, 6.265], [2.802, 3.992, 6.265], [7.074, 1.994, 7.705], [7.05, 5.983, 7.75], [9.874, 1.994, 7.731], [9.889, 5.983, 7.807], [1.407, 1.994, 7.775], [1.398, 5.983, 7.723], [4.213, 1.994, 7.697], [4.219, 5.983, 7.694], [8.458, 4.025, 9.165], [8.458, -0.036, 9.165], [-0.039, 3.926, 9.147], [-0.039, 0.062, 9.147], [2.817, 3.958, 9.218], [2.816, 0.031, 9.218], [5.652, 3.944, 9.125], [5.652, 0.045, 9.124], [9.379, 5.983, 10.884], [9.853, 1.994, 10.677], [1.122, 5.983, 10.462], [1.407, 1.994, 10.767], [4.195, 5.983, 10.39], [4.23, 1.994, 10.546], [4.751, 5.983, 12.936], [7.153, 1.994, 10.496], [-0.183, -0.063, 11.882], [-0.183, 4.051, 11.882], [2.455, -0.322, 12.017], [2.454, 4.31, 12.016], [4.904, 0.713, 13.551], [4.904, 3.276, 13.55], [6.965, -0.61, 11.49], [6.965, 4.599, 11.49], [3.599, 4.515, 13.393], [4.594, 1.994, 12.281], [3.599, -0.527, 13.394], [5.137, 1.995, 14.686], [6.035, 7.392, 13.048], [6.035, 4.573, 13.049]], "held_atoms": [0, 1, 2, 3, 4, 5, 6, 7, 8, 9, 10, 11, 12, 13, 14, 15, 16, 17, 18, 19, 20, 21, 22, 23], "kicked_atoms": [54], "direction_of_the_kick": [0, 0, 1], "moves_of_over_0.2_Å_by_the_end_of_the_trial_at_8.683_eV": {"Al 52": [0.13, 0.0, 0.36], "Al 54": [-0.28, 0.0, 4.74], "Al 58": [0.01, -0.11, 0.37], "Al 59": [0.01, 0.11, 0.37], "Al 60": [0.04, 0.07, 0.28], "Al 61": [0.04, -0.07, 0.28], "Al 62": [-0.15, -0.05, 0.24], "Al 63": [-0.15, 0.05, 0.23], "O 64": [-0.15, -0.49, 0.25], "O 66": [-0.15, 0.5, 0.25], "O 67": [-0.13, 0.0, 0.27], "O 68": [0.4, 0.76, 0.06], "O 69": [0.4, -0.75, 0.06]}}, "run_times": ["r²SCAN relaxation in VASP (70 atoms): 1,420 s on 32 vCPUs (AMD EPYC).", "single point in VASP (r²SCAN), 8 runs (69 to 70 atoms): 74 to 515 s each on 32 vCPUs (AMD EPYC, Intel Xeon).", "single points of a free atom or molecule in VASP, in several spin states (r²SCAN) (1 atoms): 30 s on 16 vCPUs (AMD EPYC).", "a leg of a r²SCAN trajectory in VASP, 5 runs (70 atoms): 3,959 to 7,369 s each on 32 vCPUs (AMD EPYC).", "single points in VASP (r²SCAN, r²SCAN+rVV10, PBEsol, RPBE), 2 runs (69 to 70 atoms): 180 to 270 s each on 32 vCPUs (AMD EPYC).", "single points of a free atom or molecule in VASP, in several spin states (r²SCAN, r²SCAN+rVV10, PBEsol, RPBE) (1 atoms): 40 s on 16 vCPUs (AMD EPYC).", "r²SCAN single point in VASP, with Bader's charges by critic2 (70 atoms): 167 s on 32 vCPUs (AMD EPYC)."]}